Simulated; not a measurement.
{"formula": "FeTaO4", "space_group": "Cmmm", "property": "altermagnetism and spin splitting", "method": {"name": "r²SCAN+U (U = 2.5 eV on Fe)", "program": "dft", "known_error": "Its classing of a given order agreed with a second analysis for all 137 antiferromagnets in our tests, so it is as sure as the calculated order and structure."}, "notes": ["The values leave out spin–orbit coupling.", "The remaining notes are on the crystal's structure and ground state.", "In our tests on oxides, the gap in r²SCAN with a U missed measured ones by 0.5 eV on average, and was about as often too wide as too narrow.", "r²SCAN+U can choose the wrong magnetic order, or give one to a crystal that really has none."], "values": {"is_altermagnet": false, "largest_spin_moment_within_a_sphere_μB": 4.03}, "measured": ["Measured on FeTaO4 (P42/mnm): ordered moment 2.96 μB (for Fe, 77 K)."], "structure": {"cell": {"a": 6.538, "b": 6.711, "c": 3.057}, "sites": [["Fe", "2a", 0, 0, 0], ["Ta", "2c", 0.5, 0, 0.5], ["O", "4h", 0.1996, 0, 0.5], ["O", "4i", 0, 0.3081, 0]], "relaxed_in": "r²SCAN+U (U = 2.5 eV on Fe)", "starting_structure": "a calculated one from the Alexandria database"}, "ground_state": {"method": "r²SCAN+U", "program": "dft", "energy_above_hull_meV_per_atom": 33, "magnetic_order": "antiferromagnetic"}, "notes_on_the_results": {"notes": ["In the calculated order, spins are parallel out to 3.06 Å, and opposed in half of the Fe–Fe pairs at 4.68 Å and in half at 5.59 Å. The real crystal's pattern can be another.", "It isn't an altermagnet, since a translation takes one spin's atoms to the other's, which makes the two spins' bands the same at every k-point. None of the orders that were searched is one.", "The remaining notes are on the crystal's structure and ground state.", "The crystal lies 33 meV per atom above another structure of this formula, one from the Materials Project in space group P2/c."]}}